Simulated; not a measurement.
{"formula": "ZnGa2Se4", "space_group": "I-4", "property": "point defect", "of": {"defect": "Zn vacancy"}, "method": {"name": "HSE06 supercell at one k-point, with the atoms held where r²SCAN left them after a search in PBEsol, and corrected for its size", "program": "VASP 6.6.1, with our DFT code for the band gap and the permittivities, and pydefect 0.10.1 for the correction", "known_error": "This sort of defect wasn't checked systematically, but donors' levels deeper than 0.1 eV were 0.3 eV from measured ones on average, and anion vacancies' 0.5 eV; it binds localised holes less deeply than our study in r²SCAN, by up to 2 eV in the widest gaps."}, "notes": ["Charges from +4 to −2 were calculated, in a supercell of 56 atoms whose images lie 11.1 Å apart. There, at one mean-value k-point, away from Γ, VASP relaxed 27 defect structures with PBEsol, and then, with r²SCAN, the best at each charge that the defect held. A relaxation stops, often at its first step in the second functional, once it is predicted to gain under 4 meV more in the first or 8 meV in the second, and that gain is counted. One that runs out of steps may have up to 50 meV left. The size correction (after Kumagai and Oba) uses a static permittivity of 9.6 to 10.1 by axis.", "The remaining notes are on the crystal's structure and ground state.", "The gap in r²SCAN is typically 20 to 30% too narrow, by our tests."], "caution": "Some of these results are doubtful; see the notes after them.", "values": {"stable_charges": null, "transition_levels": null}, "structure": {"cell": {"a": 5.569, "c": 10.929}, "sites": [["Zn", "2a", 0, 0, 0], ["Ga", "2b", 0, 0, 0.5], ["Ga", "2c", 0, 0.5, 0.25], ["Se", "8g", 0.2362, 0.257, 0.6322]], "relaxed_in": "r²SCAN", "starting_structure": "a calculated one from the Materials Project"}, "ground_state": {"method": "r²SCAN", "program": "our DFT code", "energy_above_hull_meV_per_atom": 0, "magnetic_order": "none"}, "notes_on_the_results": {"notes": ["VASP then ran HSE06 on seven of the defect's structures and on the perfect cell, with the atoms held. Those are the states that were stable in r²SCAN or might become so, and the hybrid hasn't tested any other charge. The valence-band top is the perfect cell's highest level, moved by r²SCAN's step from its k-point to the true top, and the gap of 2.5 eV is HSE06's by our DFT code.", "Its levels in HSE06 aren't settled, since not every run finished soundly.", "Counting from the valence-band top, the study from r²SCAN's energies, in the same gap, has (+2/−1) unsettled at 0.29 eV; (−1/−2) at 1.10 eV. That study's energy at a charge of −1 isn't plain r²SCAN's, whose self-interaction tends to spread a carrier. The trapped hole's energy is taken from its orbital, as calculated in the same structure without that carrier. Not all of that study's levels are settled.", "These further numbers aren't settled. By HSE06's own states, at +3, +2, 0, −1 and −2, (+2/0) lies 0.40 eV above the valence-band top, (0/−1) lies 0.62 eV above the valence-band top and (−1/−2) lies 0.95 eV above the valence-band top."]}, "run_times": {"this_property": ["Our DFT code, r²SCAN single point (7 atoms, 4×4×4 k-mesh): 7 s on 4 vCPUs (AMD EPYC).", "Our DFT code, HSE06 single point with band energies (7 atoms, 4×4×4 k-mesh, bands at 2 k-points): 37 s on 16 vCPUs (AMD EPYC).", "Our DFT code, r²SCAN single point with band energies (7 atoms, 128 k-points, bands at 4 k-points): 13 s on 4 vCPUs (AMD EPYC).", "Our DFT code, r²SCAN DFPT Γ-point phonons, permittivity and Born charges with their ground state (7 atoms, 5×5×5 k-mesh, further k-points of its own for the field's response): 41 s on 16 vCPUs (AMD EPYC).", "pydefect, finite-size charge corrections, 40 runs: 2 to 7 s each on 4 vCPUs, summing to 1.8 min.", "Its runs, timed or not, include those on the perfect crystal, and the semilocal search for the defect's structures."]}}